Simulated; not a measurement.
{"material": "amorphous Zr₀.₉Si₀.₁O₂ on GaP", "family": "amorphous insulators on silicon, germanium and other cubic channels", "design": {"channel": "GaP", "host": "Zr", "guest": "Si", "share": 0.1, "nitrogen": 0}, "what": "one periodic stack of amorphous Zr₀.₉Si₀.₁O₂ and GaP(001), with two interfaces", "formula": "Ga48Zr35O90P40Si4", "method": "A stack is periodic, with two abrupt interfaces on GaP(001), and has no native oxide, interlayer, hydrogen or fixed charge. Both of the channel's faces end in Ga. The insulator has just enough extra anions to take the electrons of the faces' cut bonds. The insulator was melted and quenched between the faces by the learned potential PET-MAD, with every mass set to 25 u, under restraints that keep the channel whole, its back bonds free of anions, the anions apart and the film unpolarised. Then r²SCAN relaxed it for up to about eight steps at one k-point, with the channel's inner planes held, and lined up the two sides by the potentials at their atoms. The insulator's edges are medians over 6 cells of the glass alone, which PET-MAD quenched and r²SCAN relaxed. They are from PBE0 with 1/ε∞ of exact exchange, in one snapshot of PET-MAD's zero-point and 300 K vibrations. The channel's edges are HSE06's at r²SCAN's lattice, with the valence edge raised as spin–orbit coupling raises r²SCAN's. The code is our DFT code, but for the channel's lattice and spin–orbit shift and the glass's ε∞, which are VASP's.", "check_against_measurements": {"summary": "This method failed its check, against internal photoemission from one group on 12 channels and photoemission from seven groups on silicon. Between channels, a change in the insulator's conduction edge over the channel's valence edge was 0.68 eV off (root mean square), where 0.5 was allowed and predicting no change gives 0.70. A change of insulator was 0.69 eV off for electrons, against 0.64, and 0.87 for holes, against 0.92. Without silica, both were about twice as far off as predicting no change. Against internal photoemission, the conduction edges of insulators other than silica lay 0.5 eV too low on silicon, on average, and 0.5 eV too high on germanium. Barriers for holes were 0.7 eV too high on average, and Al₂O₃'s and HfO₂'s on silicon 0.9 to 2.3 eV too high. Nine of the alloy channels weren't compared, SiGe among them. The channel's gap, which the barrier for electrons subtracts, is unchecked, as are the density, the permittivity and the bonds.", "properties": {}}, "caveats": ["The potential feels no long-range field, and it sets where the ions near the interface end up, and so the interface's dipole. Melting eight pairs again in r²SCAN moved their mean barriers by up to 0.7 eV, and the standard errors leave that out.", "A stack has a gap if r²SCAN gives it over 0.3 eV at its one k-point. The others are averaged in, and the mean is unsound if they are the majority.", "By our own rule, a cell is partly crystallised if its cations' strongest Bragg peak is over half a perfect crystal's. Glassy ones have 0.15 to 0.4 of it, and some lie between.", "The hybrid's gaps of these glasses can miss those of real films by about 2 eV either way. Silica's is 9.9 eV against a measured 8.9 (Afanas'ev and Stesmans, 2000)."], "this_stack": {"electron_barrier_ev": 1.202, "hole_barrier_ev": 2.261, "r2scan_gap_at_one_k_point_ev": 2.195}, "mean_of_all_stacks": {"electron_barrier_ev": 1.093, "hole_barrier_ev": 2.37, "percent_with_a_gap": 100.0}, "partly_crystallised": false, "strongest_bragg_peak_of_the_cations": 0.335, "mean_atom_of_the_channel_faces": {"bonds_to_insulator_anions": 1.938, "bonds_to_insulator_cations": 0.0, "bonds_along_the_face": 0.0, "share_with_under_four_bonds": 0.062}, "largest_force_left_ev_angstrom": 0.154, "quench_ps": 13.8, "structure_from_learned_potential": {"lattice_angstrom": [[10.9, 0.0, 0.0], [0.0, 10.9, 0.0], [0.0, 0.0, 30.197]], "sites_fractional": [["Ga", 0.9799, 0.9647, 0.4393], ["Ga", 0.3113, 0.2831, 0.4594], ["Ga", 0.9846, 0.4773, 0.4528], ["Ga", 0.2724, 0.7725, 0.4599], ["Ga", 0.4785, 0.9933, 0.4582], ["Ga", 0.7864, 0.2725, 0.4412], ["Ga", 0.5314, 0.515, 0.4506], ["Ga", 0.753, 0.7418, 0.4462], ["P", 0.1404, 0.3714, 0.4129], ["P", 0.384, 0.1323, 0.4086], ["P", 0.1323, 0.8581, 0.4044], ["P", 0.3829, 0.6322, 0.4115], ["P", 0.6318, 0.3758, 0.4038], ["P", 0.8756, 0.1174, 0.4018], ["P", 0.6167, 0.8758, 0.4101], ["P", 0.8808, 0.6171, 0.4044], ["Ga", 0.0112, 0.2523, 0.3623], ["Ga", 0.251, 0.0022, 0.3632], ["Ga", 0.0005, 0.7449, 0.3598], ["Ga", 0.2527, 0.5034, 0.3647], ["Ga", 0.5023, 0.2511, 0.3605], ["Ga", 0.7407, 0.9955, 0.3609], ["Ga", 0.4999, 0.7514, 0.362], ["Ga", 0.7536, 0.5023, 0.3591], ["P", 0.125, 0.125, 0.3158], ["P", 0.375, 0.375, 0.3158], ["P", 0.125, 0.625, 0.3158], ["P", 0.375, 0.875, 0.3158], ["P", 0.625, 0.125, 0.3158], ["P", 0.875, 0.375, 0.3158], ["P", 0.625, 0.625, 0.3158], ["P", 0.875, 0.875, 0.3158], ["Ga", 0.0, 0.0, 0.2707], ["Ga", 0.25, 0.25, 0.2707], ["Ga", 0.0, 0.5, 0.2707], ["Ga", 0.25, 0.75, 0.2707], ["Ga", 0.5, 0.0, 0.2707], ["Ga", 0.75, 0.25, 0.2707], ["Ga", 0.5, 0.5, 0.2707], ["Ga", 0.75, 0.75, 0.2707], ["P", 0.125, 0.375, 0.2256], ["P", 0.375, 0.125, 0.2256], ["P", 0.125, 0.875, 0.2256], ["P", 0.375, 0.625, 0.2256], ["P", 0.625, 0.375, 0.2256], ["P", 0.875, 0.125, 0.2256], ["P", 0.625, 0.875, 0.2256], ["P", 0.875, 0.625, 0.2256], ["Ga", 0.0, 0.25, 0.1805], ["Ga", 0.25, 0.0, 0.1805], ["Ga", 0.0, 0.75, 0.1805], ["Ga", 0.25, 0.5, 0.1805], ["Ga", 0.5, 0.25, 0.1805], ["Ga", 0.75, 0.0, 0.1805], ["Ga", 0.5, 0.75, 0.1805], ["Ga", 0.75, 0.5, 0.1805], ["P", 0.125, 0.125, 0.1354], ["P", 0.375, 0.375, 0.1354], ["P", 0.125, 0.625, 0.1354], ["P", 0.375, 0.875, 0.1354], ["P", 0.625, 0.125, 0.1354], ["P", 0.875, 0.375, 0.1354], ["P", 0.625, 0.625, 0.1354], ["P", 0.875, 0.875, 0.1354], ["Ga", 0.9934, 0.0064, 0.0901], ["Ga", 0.2511, 0.2506, 0.0894], ["Ga", 0.9987, 0.497, 0.0905], ["Ga", 0.2528, 0.753, 0.0921], ["Ga", 0.4956, 0.0033, 0.0877], ["Ga", 0.746, 0.2567, 0.0893], ["Ga", 0.4965, 0.5046, 0.0886], ["Ga", 0.7455, 0.7562, 0.0883], ["P", 0.1259, 0.3749, 0.0449], ["P", 0.3707, 0.1305, 0.0391], ["P", 0.1302, 0.8821, 0.05], ["P", 0.3772, 0.6406, 0.0442], ["P", 0.6184, 0.379, 0.0409], ["P", 0.8728, 0.1388, 0.0438], ["P", 0.6192, 0.8841, 0.0399], ["P", 0.8741, 0.6237, 0.0455], ["Ga", 0.0151, 0.2468, 0.9961], ["Ga", 0.2298, 0.0103, 0.9975], ["Ga", 0.0285, 0.7333, 0.0106], ["Ga", 0.2403, 0.5183, 0.0052], ["Ga", 0.5069, 0.2444, 0.9929], ["Ga", 0.7328, 0.0303, 0.9992], ["Ga", 0.504, 0.7501, 0.9917], ["Ga", 0.7305, 0.5242, 0.9998], ["Zr", 0.6763, 0.6397, 0.5501], ["O", 0.1736, 0.4578, 0.7603], ["O", 0.294, 0.1657, 0.7861], ["O", 0.5215, 0.2702, 0.848], ["O", 0.3057, 0.336, 0.7059], ["O", 0.0904, 0.6818, 0.5955], ["O", 0.4391, 0.5237, 0.6821], ["O", 0.2475, 0.301, 0.8712], ["O", 0.9443, 0.6056, 0.8897], ["O", 0.8821, 0.1982, 0.8087], ["O", 0.4263, 0.816, 0.829], ["O", 0.5847, 0.4711, 0.5665], ["Zr", 0.1151, 0.6378, 0.7382], ["O", 0.4754, 0.2774, 0.9327], ["O", 0.5305, 0.3658, 0.7467], ["Zr", 0.1705, 0.4619, 0.8308], ["Zr", 0.1151, 0.346, 0.7047], ["Si", 0.2006, 0.0693, 0.7626], ["O", 0.3199, 0.9333, 0.4755], ["Zr", 0.0901, 0.6902, 0.9129], ["O", 0.5528, 0.8625, 0.631], ["O", 0.8294, 0.5278, 0.578], ["O", 0.1242, 0.1562, 0.7281], ["O", 0.5301, 0.5907, 0.7785], ["O", 0.1102, 0.2557, 0.6465], ["Si", 0.7381, 0.1303, 0.567], ["O", 0.7211, 0.7301, 0.7697], ["Zr", 0.4637, 0.3424, 0.5508], ["O", 0.3389, 0.7296, 0.6238], ["O", 0.3017, 0.6727, 0.7472], ["O", 0.8879, 0.7257, 0.659], ["O", 0.8984, 0.9564, 0.6019], ["Zr", 0.3404, 0.1558, 0.8482], ["Zr", 0.205, 0.0369, 0.5236], ["O", 0.0941, 0.6433, 0.8099], ["O", 0.056, 0.8113, 0.7347], ["Zr", 0.9612, 0.5694, 0.6288], ["O", 0.3197, 0.96, 0.5727], ["O", 0.6569, 0.6158, 0.4788], ["O", 0.3017, 0.4416, 0.5547], ["Zr", 0.1982, 0.8382, 0.6055], ["O", 0.9627, 0.1123, 0.8841], ["O", 0.6679, 0.0158, 0.591], ["O", 0.0037, 0.8092, 0.9577], ["Zr", 0.4124, 0.8264, 0.7669], ["O", 0.5796, 0.9453, 0.7735], ["O", 0.2455, 0.0016, 0.8541], ["Zr", 0.9324, 0.1343, 0.7496], ["O", 0.6381, 0.3482, 0.6579], ["O", 0.9703, 0.34, 0.9483], ["O", 0.6864, 0.566, 0.7055], ["Zr", 0.5857, 0.4347, 0.8164], ["O", 0.7709, 0.2645, 0.8838], ["Si", 0.6224, 0.6495, 0.7416], ["O", 0.945, 0.3219, 0.7304], ["O", 0.5336, 0.0284, 0.5127], ["Zr", 0.8837, 0.5871, 0.813], ["O", 0.0471, 0.035, 0.4884], ["Zr", 0.1953, 0.3009, 0.5888], ["Zr", 0.7442, 0.3774, 0.6039], ["Zr", 0.658, 0.0372, 0.7215], ["O", 0.8593, 0.4278, 0.6563], ["O", 0.3877, 0.2797, 0.6107], ["O", 0.4794, 0.7636, 0.9301], ["O", 0.057, 0.5531, 0.4982], ["Zr", 0.0906, 0.8511, 0.824], ["O", 0.3617, 0.4523, 0.8148], ["O", 0.2148, 0.7707, 0.8718], ["Zr", 0.0066, 0.0866, 0.6325], ["O", 0.1302, 0.6235, 0.9774], ["O", 0.5137, 0.5227, 0.88], ["O", 0.5304, 0.7493, 0.7161], ["O", 0.7401, 0.8938, 0.6891], ["Zr", 0.5036, 0.9245, 0.5678], ["O", 0.7327, 0.0505, 0.8552], ["Zr", 0.7267, 0.8848, 0.8174], ["O", 0.9108, 0.0782, 0.6859], ["Zr", 0.875, 0.7946, 0.7275], ["O", 0.9825, 0.4308, 0.837], ["O", 0.1126, 0.1434, 0.5709], ["O", 0.2101, 0.5355, 0.8901], ["O", 0.5154, 0.1205, 0.6921], ["O", 0.7534, 0.4931, 0.9399], ["O", 0.7504, 0.4502, 0.781], ["Zr", 0.9864, 0.9866, 0.9317], ["O", 0.8232, 0.9712, 0.7628], ["Si", 0.8457, 0.1539, 0.8564], ["O", 0.5403, 0.7626, 0.5438], ["O", 0.0789, 0.4412, 0.5884], ["Zr", 0.7459, 0.8441, 0.6246], ["O", 0.8731, 0.3687, 0.4754], ["O", 0.634, 0.6491, 0.9765], ["O", 0.7974, 0.7844, 0.5556], ["Zr", 0.6398, 0.6364, 0.9061], ["O", 0.3409, 0.4507, 0.9649], ["O", 0.472, 0.0438, 0.8829], ["Zr", 0.9162, 0.9246, 0.5347], ["O", 0.1319, 0.9584, 0.6458], ["O", 0.2843, 0.9494, 0.7511], ["Zr", 0.8839, 0.4219, 0.9008], ["Zr", 0.4705, 0.2909, 0.679], ["O", 0.0904, 0.5295, 0.6812], ["O", 0.7345, 0.5275, 0.8552], ["Zr", 0.1695, 0.576, 0.5458], ["Zr", 0.3685, 0.4234, 0.9032], ["O", 0.904, 0.7909, 0.8094], ["O", 0.872, 0.8536, 0.4704], ["O", 0.813, 0.078, 0.525], ["O", 0.009, 0.8642, 0.8801], ["O", 0.2765, 0.931, 0.9477], ["Zr", 0.3615, 0.8774, 0.8912], ["O", 0.2636, 0.7034, 0.5137], ["O", 0.6245, 0.1335, 0.9681], ["O", 0.6379, 0.2432, 0.5593], ["O", 0.092, 0.101, 0.9743], ["O", 0.0984, 0.894, 0.5501], ["Zr", 0.3741, 0.4837, 0.7461], ["Zr", 0.7606, 0.3867, 0.7168], ["O", 0.2937, 0.2149, 0.5165], ["O", 0.8195, 0.9882, 0.9503], ["O", 0.7394, 0.1985, 0.7324], ["O", 0.9243, 0.6099, 0.7467], ["O", 0.6906, 0.7764, 0.8682], ["Zr", 0.6017, 0.1657, 0.899], ["Zr", 0.4944, 0.6803, 0.6516], ["O", 0.4452, 0.3862, 0.4816], ["O", 0.8348, 0.2085, 0.5992], ["O", 0.6572, 0.6656, 0.6178], ["O", 0.0769, 0.0177, 0.7887]]}, "structure_after_r2scan": {"lattice_angstrom": [[10.9, 0.0, 0.0], [0.0, 10.9, 0.0], [0.0, 0.0, 30.197]], "sites_fractional": [["Ga", 0.9761, 0.9605, 0.4403], ["Ga", 0.3086, 0.2795, 0.4602], ["Ga", 0.9823, 0.4719, 0.4534], ["Ga", 0.2679, 0.7663, 0.4618], ["Ga", 0.4749, 0.988, 0.4587], ["Ga", 0.7839, 0.2693, 0.4415], ["Ga", 0.5296, 0.5099, 0.4515], ["Ga", 0.7495, 0.736, 0.447], ["P", 0.1395, 0.369, 0.4133], ["P", 0.3825, 0.1294, 0.4092], ["P", 0.1303, 0.8552, 0.4054], ["P", 0.3812, 0.6295, 0.4128], ["P", 0.6301, 0.3731, 0.4039], ["P", 0.8741, 0.1145, 0.4024], ["P", 0.6148, 0.8725, 0.4107], ["P", 0.8798, 0.6138, 0.4051], ["Ga", 0.0096, 0.2507, 0.3626], ["Ga", 0.2492, 0.0001, 0.3636], ["Ga", 0.9989, 0.7435, 0.36], ["Ga", 0.2516, 0.5019, 0.3649], ["Ga", 0.5001, 0.2486, 0.3606], ["Ga", 0.7392, 0.9935, 0.361], ["Ga", 0.498, 0.7491, 0.3623], ["Ga", 0.7522, 0.5005, 0.3592], ["P", 0.125, 0.125, 0.3158], ["P", 0.375, 0.375, 0.3158], ["P", 0.125, 0.625, 0.3158], ["P", 0.375, 0.875, 0.3158], ["P", 0.625, 0.125, 0.3158], ["P", 0.875, 0.375, 0.3158], ["P", 0.625, 0.625, 0.3158], ["P", 0.875, 0.875, 0.3158], ["Ga", 0.0, 0.0, 0.2707], ["Ga", 0.25, 0.25, 0.2707], ["Ga", 0.0, 0.5, 0.2707], ["Ga", 0.25, 0.75, 0.2707], ["Ga", 0.5, 0.0, 0.2707], ["Ga", 0.75, 0.25, 0.2707], ["Ga", 0.5, 0.5, 0.2707], ["Ga", 0.75, 0.75, 0.2707], ["P", 0.125, 0.375, 0.2256], ["P", 0.375, 0.125, 0.2256], ["P", 0.125, 0.875, 0.2256], ["P", 0.375, 0.625, 0.2256], ["P", 0.625, 0.375, 0.2256], ["P", 0.875, 0.125, 0.2256], ["P", 0.625, 0.875, 0.2256], ["P", 0.875, 0.625, 0.2256], ["Ga", 0.0, 0.25, 0.1805], ["Ga", 0.25, 0.0, 0.1805], ["Ga", 0.0, 0.75, 0.1805], ["Ga", 0.25, 0.5, 0.1805], ["Ga", 0.5, 0.25, 0.1805], ["Ga", 0.75, 0.0, 0.1805], ["Ga", 0.5, 0.75, 0.1805], ["Ga", 0.75, 0.5, 0.1805], ["P", 0.125, 0.125, 0.1354], ["P", 0.375, 0.375, 0.1354], ["P", 0.125, 0.625, 0.1354], ["P", 0.375, 0.875, 0.1354], ["P", 0.625, 0.125, 0.1354], ["P", 0.875, 0.375, 0.1354], ["P", 0.625, 0.625, 0.1354], ["P", 0.875, 0.875, 0.1354], ["Ga", 0.991, 0.007, 0.0911], ["Ga", 0.2516, 0.2504, 0.0906], ["Ga", 0.9964, 0.4996, 0.0892], ["Ga", 0.2493, 0.7547, 0.0919], ["Ga", 0.4973, 0.0009, 0.0876], ["Ga", 0.7454, 0.257, 0.0894], ["Ga", 0.4962, 0.5043, 0.0888], ["Ga", 0.744, 0.7557, 0.0869], ["P", 0.1254, 0.3707, 0.0463], ["P", 0.3681, 0.1264, 0.0417], ["P", 0.1222, 0.8822, 0.0502], ["P", 0.376, 0.6414, 0.0453], ["P", 0.6161, 0.3767, 0.0411], ["P", 0.8712, 0.1355, 0.0448], ["P", 0.6166, 0.882, 0.0378], ["P", 0.8713, 0.6264, 0.0421], ["Ga", 0.0178, 0.2352, 0.9984], ["Ga", 0.227, 0.0069, 0.9994], ["Ga", 0.0205, 0.7458, 0.0054], ["Ga", 0.2392, 0.5164, 0.0083], ["Ga", 0.505, 0.2349, 0.9957], ["Ga", 0.7378, 0.0265, 0.9977], ["Ga", 0.4908, 0.7502, 0.9891], ["Ga", 0.7239, 0.522, 0.9982], ["Zr", 0.6727, 0.6281, 0.5514], ["O", 0.163, 0.442, 0.7616], ["O", 0.2855, 0.1342, 0.7957], ["O", 0.4874, 0.2658, 0.8545], ["O", 0.2966, 0.3253, 0.7064], ["O", 0.0809, 0.6724, 0.596], ["O", 0.4325, 0.5132, 0.6831], ["O", 0.2265, 0.3039, 0.8751], ["O", 0.938, 0.5769, 0.897], ["O", 0.8743, 0.1713, 0.8108], ["O", 0.3674, 0.823, 0.8304], ["O", 0.5796, 0.4602, 0.5691], ["Zr", 0.1037, 0.6207, 0.7411], ["O", 0.4526, 0.2615, 0.9374], ["O", 0.5181, 0.3502, 0.747], ["Zr", 0.1634, 0.4491, 0.8316], ["Zr", 0.1043, 0.332, 0.7059], ["Si", 0.1971, 0.0532, 0.7642], ["O", 0.3165, 0.9275, 0.4766], ["Zr", 0.0879, 0.6569, 0.9157], ["O", 0.5433, 0.8518, 0.6315], ["O", 0.8239, 0.5149, 0.5801], ["O", 0.1207, 0.1507, 0.7339], ["O", 0.5209, 0.5767, 0.7804], ["O", 0.1048, 0.2406, 0.6481], ["Si", 0.7315, 0.119, 0.5683], ["O", 0.7076, 0.7244, 0.7696], ["Zr", 0.4595, 0.3319, 0.5516], ["O", 0.3304, 0.7124, 0.6228], ["O", 0.2889, 0.6612, 0.7488], ["O", 0.8818, 0.7127, 0.6614], ["O", 0.8908, 0.9446, 0.603], ["Zr", 0.3111, 0.1473, 0.8589], ["Zr", 0.2008, 0.0304, 0.5234], ["O", 0.0821, 0.6208, 0.8119], ["O", 0.0346, 0.7925, 0.7464], ["Zr", 0.9569, 0.5569, 0.6296], ["O", 0.3145, 0.95, 0.5728], ["O", 0.6549, 0.6093, 0.4801], ["O", 0.2965, 0.4302, 0.5562], ["Zr", 0.1936, 0.8264, 0.6041], ["O", 0.9299, 0.1642, 0.8957], ["O", 0.6605, 0.0042, 0.592], ["O", 0.0182, 0.8135, 0.9488], ["Zr", 0.3982, 0.8204, 0.7686], ["O", 0.5708, 0.9303, 0.7793], ["O", 0.2051, 0.0229, 0.8856], ["Zr", 0.9267, 0.1151, 0.7513], ["O", 0.6329, 0.331, 0.6609], ["O", 0.9645, 0.3473, 0.9578], ["O", 0.6792, 0.5533, 0.7092], ["Zr", 0.5731, 0.422, 0.8198], ["O", 0.7331, 0.2732, 0.8766], ["Si", 0.6095, 0.6397, 0.7433], ["O", 0.9348, 0.3048, 0.7319], ["O", 0.5304, 0.0183, 0.5137], ["Zr", 0.871, 0.5503, 0.8133], ["O", 0.0425, 0.0302, 0.4896], ["Zr", 0.1928, 0.2905, 0.5908], ["Zr", 0.7371, 0.3651, 0.6063], ["Zr", 0.6448, 0.0185, 0.7263], ["O", 0.852, 0.4159, 0.6581], ["O", 0.3833, 0.2688, 0.6121], ["O", 0.461, 0.7474, 0.9272], ["O", 0.0535, 0.5427, 0.5003], ["Zr", 0.0447, 0.8296, 0.8213], ["O", 0.3518, 0.4402, 0.8147], ["O", 0.1566, 0.7908, 0.8757], ["Zr", 0.003, 0.0718, 0.6328], ["O", 0.1247, 0.6197, 0.9809], ["O", 0.5039, 0.5104, 0.8804], ["O", 0.5161, 0.7364, 0.7172], ["O", 0.729, 0.8817, 0.6904], ["Zr", 0.4969, 0.913, 0.5675], ["O", 0.7143, 0.0494, 0.8614], ["Zr", 0.7387, 0.8771, 0.825], ["O", 0.9178, 0.0576, 0.6881], ["Zr", 0.8557, 0.7702, 0.7274], ["O", 0.9752, 0.4079, 0.8408], ["O", 0.1113, 0.134, 0.5723], ["O", 0.2153, 0.5374, 0.8888], ["O", 0.5065, 0.1057, 0.696], ["O", 0.7372, 0.4768, 0.939], ["O", 0.7388, 0.4205, 0.7838], ["Zr", 0.9922, 0.9941, 0.9217], ["O", 0.8233, 0.9468, 0.765], ["Si", 0.8221, 0.1571, 0.8588], ["O", 0.5351, 0.7493, 0.5456], ["O", 0.0762, 0.4325, 0.5917], ["Zr", 0.7364, 0.8358, 0.6254], ["O", 0.8697, 0.365, 0.4762], ["O", 0.6261, 0.6481, 0.9755], ["O", 0.7922, 0.7727, 0.5568], ["Zr", 0.6266, 0.6284, 0.9062], ["O", 0.3391, 0.4589, 0.9656], ["O", 0.4496, 0.0307, 0.8859], ["Zr", 0.9103, 0.9138, 0.5354], ["O", 0.128, 0.9433, 0.6457], ["O", 0.282, 0.9433, 0.7447], ["Zr", 0.8775, 0.3945, 0.9057], ["Zr", 0.4632, 0.2757, 0.6814], ["O", 0.0826, 0.5169, 0.6832], ["O", 0.7178, 0.5304, 0.8531], ["Zr", 0.1663, 0.5663, 0.5473], ["Zr", 0.3632, 0.4132, 0.9054], ["O", 0.8806, 0.7432, 0.8176], ["O", 0.8688, 0.8471, 0.4712], ["O", 0.808, 0.0678, 0.5266], ["O", 0.9295, 0.9265, 0.8607], ["O", 0.3038, 0.9034, 0.9616], ["Zr", 0.3353, 0.8735, 0.8968], ["O", 0.2566, 0.6995, 0.5165], ["O", 0.6252, 0.1305, 0.9674], ["O", 0.6323, 0.2324, 0.5607], ["O", 0.0964, 0.097, 0.9721], ["O", 0.0923, 0.8866, 0.5502], ["Zr", 0.3648, 0.4717, 0.7463], ["Zr", 0.7525, 0.3704, 0.7182], ["O", 0.2923, 0.2058, 0.5168], ["O", 0.8407, 0.9844, 0.9535], ["O", 0.7351, 0.1763, 0.7337], ["O", 0.9119, 0.5852, 0.7473], ["O", 0.6677, 0.7769, 0.8713], ["Zr", 0.5806, 0.1566, 0.8999], ["Zr", 0.4857, 0.6692, 0.6517], ["O", 0.4431, 0.3815, 0.4832], ["O", 0.8266, 0.195, 0.6018], ["O", 0.6523, 0.6562, 0.6197], ["O", 0.0788, 0.997, 0.7907]]}, "definitions": "The barrier for holes is the channel's valence edge less the insulator's, and that for electrons is the insulator's conduction edge less the channel's. By our own rule, the glass's valence edge passes over one filled level for every 20 anions, which in oxides usually puts it 0.2 to 0.7 eV under the highest, and with nitrogen can put it further. Its conduction edge passes over up to as many empty levels that are spread over fewer than ten atoms.", "run_times": ["r²SCAN and HSE06 on the channel's crystal in our DFT code (8 atoms): 15 s on 16 vCPUs (AMD EPYC).", "melt, quench and vibrations of the glass with PET-MAD, 6 runs (99 atoms): 1,009 to 1,249 s each on 4 vCPUs (Intel Xeon).", "r²SCAN relaxation of the glass in our DFT code, 6 runs (99 atoms): 98 to 351 s each on 16 vCPUs (AMD EPYC, Intel Xeon).", "levels of the glass in our DFT code, once with HSE06 and twice with dielectric-dependent PBE0, 6 runs (99 atoms): 183 to 368 s each on 16 vCPUs (AMD EPYC).", "melt and quench of the insulator on the channel with PET-MAD, 10 runs (217 atoms): 1,034 to 1,223 s each on 16 vCPUs (AMD EPYC, Intel Xeon).", "r²SCAN relaxation of the stack in our DFT code, 10 runs (217 atoms): 123 to 203 s each on 16 vCPUs (AMD EPYC)."]}